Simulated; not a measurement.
{"formula": "AlSb3Se6", "space_group": "P2_1/m", "property": "Mössbauer parameters", "of": {"nucleus": "121Sb"}, "method": {"name": "r²SCAN+rVV10", "program": "dft", "known_error": "In our tests its isomer shifts missed 16 measured ones by 0.5 mm/s on average, and its quadrupole couplings missed 83 measured ones of various elements, three of them Sb's, by 10% in the median."}, "notes": ["The parameters are for atoms at rest. Velocities are for the γ ray of 37.13 keV. The coupling is eQVzz, for the ground level's tabulated quadrupole moment Q of −543 mb (Stone, IAEA, INDC(NDS)-0833, 2021). A site's number counts its element's sites in the structure's order.", "The isomer shift is against InSb, from the density at the nucleus by a straight line that is fitted to the measured shifts of 16 sites. In our tests that line put InSb itself at +0.47 mm/s, and not at zero. How well it ranks similar crystals hasn't been tested.", "Spin–orbit coupling is left out, which can move the gradients at and beside Sb. In our tests it moved some heavy elements' by next to nothing, and Bi's in Bi₂Se₃ by over half.", "The remaining notes are on the crystal's structure and ground state.", "Without spin–orbit coupling, a narrow gap in r²SCAN+rVV10 of a compound of Sb, Te, Hg or Tl can be too wide as well as too narrow."], "structure": {"cell": {"a": 12.036, "b": 3.821, "c": 12.79, "beta": 109.14}, "sites": [["Al", "2e", 0.2084, 0.25, 0.4335], ["Sb", "2e", 0.351, 0.25, 0.928], ["Sb", "2e", 0.5744, 0.25, 0.6607], ["Sb", "2e", 0.9431, 0.25, 0.1969], ["Se", "2e", 0.1139, 0.25, 0.9571], ["Se", "2e", 0.2602, 0.25, 0.2615], ["Se", "2e", 0.5645, 0.25, 0.8957], ["Se", "2e", 0.6317, 0.25, 0.471], ["Se", "2e", 0.7456, 0.25, 0.2433], ["Se", "2e", 0.9245, 0.25, 0.5844]], "relaxed_in": "r²SCAN+rVV10", "starting_structure": "a calculated one from the Alexandria database"}, "values": {"sites": {"Sb1": {"isomer_shift_mm_per_s": -7.9, "quadrupole_coupling_mm_per_s": -1.15, "Vzz_1e21_V_per_m2": 2.63, "asymmetry": 0.62, "Vzz_axis": "at 84° to its shortest bond (to Se)"}, "Sb2": {"isomer_shift_mm_per_s": -6.47, "quadrupole_coupling_mm_per_s": 4.14, "Vzz_1e21_V_per_m2": -9.43, "asymmetry": 0.17, "Vzz_axis": "at 59° to its shortest bond (to Se)"}, "Sb3": {"isomer_shift_mm_per_s": -5.48, "quadrupole_coupling_mm_per_s": 7.14, "Vzz_1e21_V_per_m2": -16.3, "asymmetry": 0.1, "Vzz_axis": "at 46° to its shortest bond (to Se)"}}, "mean_isomer_shift_mm_per_s": -6.62}, "ground_state": {"method": "r²SCAN+rVV10", "program": "dft", "energy_above_hull_meV_per_atom": 95, "magnetic_order": "none"}, "notes_on_the_results": {"notes": ["By Löwdin's projections, Sb1's valence shell holds 1.95 s and 2.42 p electrons, of which the p orbital along the axis of Vzz holds 0.79 electrons, and the two across it 0.81 each on average; Sb2's valence shell holds 1.90 s and 2.47 p electrons, of which the p orbital along the axis of Vzz holds 0.87 electrons, and the two across it 0.80 each on average; Sb3's valence shell holds 1.87 s and 2.53 p electrons, of which the p orbital along the axis of Vzz holds 0.96 electrons, and the two across it 0.79 each on average. These counts move charge from anions to cations, so they compare only between sites with like neighbours, and to about 0.03 electron. In our tests an imbalance of under 0.2 electron followed the gradient poorly. In a few test crystals an s electron was worth about −19 mm/s of shift, and a p electron +1."]}, "run_times": {"this_property": ["r²SCAN+rVV10 single point with electric field gradients (20 atoms, 72 k-points): 41 s on 16 vCPUs (Intel Xeon).", "r²SCAN+rVV10 single point (20 atoms, 72 k-points): 29 s on 16 vCPUs (Intel Xeon).", "Together these used 19 vCPU-minutes."]}}